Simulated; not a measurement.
{"formula": "LaPt5Ga2", "space_group": "Immm", "property": "relaxed structure and formation energy", "method": {"name": "r²SCAN", "program": "our DFT code", "known_error": "On alloys and other crystals with few anions or none in our tests, it missed measured formation enthalpies by 0.05 eV per atom and volumes by 1.5% on average. Its competing phases and elements may have used any of our builds. Put on one zero, their energies agreed within 0.13 meV per atom in nine of ten, but about one magnetic run in fifty ended in another state."}, "notes": ["A learned potential took the relaxation's first steps, and DFT finished it. No distortion of lower symmetry was looked for, except any that an order of spins or orbitals brings, so the crystal may be unstable against one.", "The values with spin–orbit coupling rest on a further run, with no atom moved. All the others leave it out. In our tests on six compounds, our DFT code and VASP differed by 0.01 eV per atom on average in the coupling's effect on the formation energy.", "The hull is built from a list of measured and predicted phases of these elements, in the same method. Most of those were relaxed by a learned potential and then loosely by DFT, which in a few left the potential's cell as it was.", "In our tests the cohesive energies of 22 transition metals missed by 0.4 eV per atom on average, and a compound carries its elements' errors in proportion.", "The states at the Fermi level are averaged over about 0.1 eV.", "A label such as Pt1 counts that element's sites, in the structure's order.", "The formation energy is relative to double hcp La, fcc Pt and α-Ga.", "Our list of phases has no other structure of this formula, so none was compared."], "structure": {"cell": {"a": 3.966, "b": 7.153, "c": 9.983}, "sites": [["La", "2a", 0, 0, 0], ["Pt", "2d", 0.5, 0, 0.5], ["Pt", "8l", 0, 0.1967, 0.3571], ["Ga", "4j", 0.5, 0, 0.2545]], "relaxed_in": "r²SCAN", "before_relaxation": {"source": "a calculated one from the Alexandria database", "space_group": "Immm", "cell": {"a": 3.979, "b": 7.234, "c": 10.054}, "sites": [["La", "2a", 0, 0, 0], ["Pt", "2d", 0.5, 0, 0.5], ["Pt", "8l", 0, 0.1972, 0.3579], ["Ga", "4j", 0.5, 0, 0.2533]]}}, "values": {"formation_energy_eV_per_atom": -0.854, "energy_above_hull_meV_per_atom": 59, "cohesive_energy_eV_per_atom": 5.61, "band_gap_eV": 0.0, "states_at_fermi_level_per_eV_per_atom": 0.43, "unenhanced_sommerfeld_coefficient_mJ_per_K2_per_mol_of_atoms": 1.0, "density_g_per_cm3": 14.7, "volume_Å3_per_atom": 17.7, "magnetic_order": "none", "formation_energy_with_spin_orbit_eV_per_atom": -0.82, "band_gap_with_spin_orbit_eV": 0.0, "states_at_fermi_level_with_spin_orbit_per_eV_per_atom": 0.42, "dimensions_of_bonding": 3, "is_polar": false, "nearest_neighbours_Å": {"Pt–Ga": 2.44, "La–Ga": 3.22}, "neighbours": {"La": "4 Ga at 3.22 Å, 14 Pt (8 at 3.27, 2 at 3.58 and 4 at 3.83 Å) and 2 La at 3.97 Å", "Pt1": "2 Ga at 2.45 Å (180° apart), 8 Pt at 2.82 Å and 2 La at 3.58 Å", "Pt2": "3 Ga (1 at 2.44 and 2 at 2.64 Å), 6 Pt at 2.81 to 3.01 Å and 2 La at 3.27 Å", "Ga": "7 Pt (2 at 2.44, 1 at 2.45 and 4 at 2.64 Å) and 2 La at 3.22 Å"}, "shortest_distances_of_other_pairs_Å": {"Ga–Ga": 3.97}, "lowest_mixture_of_other_formulas": [{"formula": "LaPt4Ga", "space_group": "Cmmm", "share_of_atoms": 0.75, "formation_energy_eV_per_atom": -0.981, "structure_is_by_analogy": true}, {"formula": "PtGa", "space_group": "P6_3/mmc", "share_of_atoms": 0.25, "formation_energy_eV_per_atom": -0.708, "structure_is_from": "Alexandria"}], "energy_above_that_mixture_meV_per_atom": 59}, "notes_on_the_results": {"notes": ["The relaxed crystal is itself among the listed phases, one from Alexandria.", "No lower state came from starting with parallel spins."]}, "run_times": {"relaxation_and_ground_state": ["The learned potential PET-MAD, first guess at the structure, which DFT may not use (8 atoms): 18 s on 4 vCPUs (AMD EPYC).", "Our DFT code, r²SCAN single point, 5 runs (8 atoms): from 13 s (72 k-points, spin-polarised) to 20 s (640 k-points) on 4 vCPUs, summing to 78 s.", "Our DFT code, r²SCAN relaxation (8 atoms, 288 k-points, 5 steps): 9 s on 16 vCPUs (AMD EPYC).", "Our DFT code, r²SCAN single point with band energies (8 atoms, 320 k-points, bands at 286 k-points): 13 s on 16 vCPUs (AMD EPYC).", "Our DFT code, r²SCAN single point with density of states (8 atoms, 135 k-points, 1,080-point k-mesh for the density of states): 23 s on 4 vCPUs (AMD EPYC).", "Our DFT code, r²SCAN+SOC single point with density of states (8 atoms, 135 k-points, 1,080-point k-mesh for the density of states): 26 s on 16 vCPUs (AMD EPYC).", "Together these used 21 vCPU-minutes."]}}